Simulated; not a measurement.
{"material": "amorphous SiO₂/largely crystalline HfO₂ with an oxide layer of Ce, at 10.9×10¹⁴ cations/cm²", "family": "thinner and thicker dipole layers between amorphous silica and largely crystalline hafnia", "design": {"dopant": "Ce", "codopant": null, "share": 50, "cations": 12}, "added_cations_1e14_per_cm2": {"Ce": 10.88}, "method": "Learned potentials made this structure. NEP89 quenched the two films, and PET-MAD relaxed them, and then, with every mass set to 25 u, melted the middle of the stack at 5000 K, held it at 3200 K for 4.5 ps, cooled it to 1400 K in 9 ps and then to 100 K, and relaxed it. r²SCAN at 500 eV (PAW, Γ point, dipole correction) then relaxed it for up to 12 steps, towards 0.12 eV/Å. Atoms tagged 0 stayed where the potentials put them, and those tagged 2 moved as one body. The undoped stacks' and crystalline oxides' values were calculated beforehand in the DFT code, with the same PAW files. A threshold shift is the vacuum step of a blank, which is the same stack with a layer of HfO₂, less this stack's. The blank's layer has as many cations as this one. What HSE06 adds to the blank is taken from a blank with eight. No cell was tested for whether bonds still join the silica to the hafnia.", "check_against_measurements": "At this dose the method failed its check. With La, Al and Y, mean shifts from the blank were 0.37 V off, where predicting no shift gives 0.29, though the three came out in the measured order. From the stack with no layer, which wasn't the check's zero, they were 0.20 V off. The measured values were interpolated or scaled from other doses, and the other elements and quantities are unchecked at this one. No measured shift was compared for Ce.", "limits": "There is no silicon channel, gate metal or fixed charge, and the layer was put at the interface by hand. The potentials have no explicit long-range electrostatics. PET-MAD's energies favour large dipoles more than r²SCAN's do, so it probably exaggerates differences between layers. The slab's free faces can set its gap. The melt's height is fixed by an assumed volume for each oxide, which the added thickness mostly repeats.", "note": "This is one small glass. Its step scatters from glass to glass by 0.6 to 1.2 V, depending on the layer, so only the mean of many is a prediction. A state's shares are as the DFT code divides it among the atoms, and another division would give other shares.", "zero_of_the_shifts": "The blank only adds HfO₂ to HfO₂, which should shift nothing, yet its vacuum step lies 0.41 ± 0.05 V from that of the stack with no layer, for an unknown cause. So the zero of these shifts is unsure by about that much, and those from the blank were mostly more negative than the measured ones.", "threshold_shift_of_all_cells_V": {"mean": -0.742, "standard_error": 0.063, "cells": 125, "mean_from_the_stack_with_no_layer": -0.341}, "r2SCAN": {"vacuum_step_hafnia_less_silica_eV": -1.553, "slab_gap_eV": 1.812, "highest_filled_state_shares": {"O": 0.95, "Si": 0.0, "Hf": 0.04, "Ce": 0.0}, "lowest_empty_state_shares": {"O": 0.04, "Si": 0.0, "Hf": 0.0, "Ce": 0.96}, "threshold_shift_V": -0.32, "largest_force_left_eV_per_angstrom": 0.08, "dopants": {"Ce": {"effective_coordination_number": 4.98, "oxygen_bond_angstrom": 2.221, "share_of_its_oxygens_on_Si": 0.36, "share_of_its_oxygens_on_Hf": 0.45}}, "Si_O_Si_bridges": 40, "oxygens_on_one_Si": 16, "O_O_bonds": 0}, "structure_from_the_learned_potentials": {"cell_angstrom": [10.5, 10.5, 31.0], "elements": "O O O O Si O O Si O Si O Si O O O O O Si Si O O Si Si Si O Si O O O Si O O O Si Si O O O Si O Si O O Si O Si O O Si O O O O O Si O O O O O O Si O Si Si O O O Si O O Si O O Hf O O O O O Hf O Hf Hf O O O Hf Hf O Hf Hf O O Hf Hf O O O O O O O O O Hf O O Hf Hf O O O O O O O Hf O O O Hf Hf Hf O Hf Hf O O O Hf O O O Hf O O O Hf O Hf O Hf O Ce O O Ce O Ce Ce Ce O O O Ce O O O O O O O O O O O Ce Ce O O Ce Ce Ce Ce O O O O O", "tags": "111010101100111010101010011111110101000001110000000000011001110011110001112212122212112122222111111122121221212212112121112111222212211221112122111111111111111111111111111111111111", "positions_angstrom": [[0.803, 7.579, 18.226], [7.859, 8.258, 9.828], [9.709, 1.817, 12.122], [5.884, 2.443, 5.575], [0.726, 1.894, 11.556], [0.564, 1.267, 5.49], [7.129, 2.247, 12.176], [8.22, 1.629, 8.375], [2.122, 0.683, 19.91], [8.109, 7.775, 16.89], [4.979, 0.571, 7.34], [3.121, 4.092, 7.758], [1.509, 6.501, 15.756], [0.875, 9.287, 9.934], [9.541, 9.509, 11.632], [8.508, 2.124, 5.335], [7.183, 8.832, 12.448], [9.2, 8.319, 5.952], [1.633, 8.133, 9.097], [8.0, 7.351, 5.346], [5.577, 0.982, 9.879], [5.835, 0.018, 8.593], [8.31, 8.471, 11.376], [1.862, 1.843, 8.852], [3.276, 1.653, 5.706], [4.54, 7.724, 9.124], [8.361, 2.004, 9.898], [3.216, 4.925, 9.135], [8.93, 6.979, 11.805], [4.319, 5.066, 10.338], [8.88, 4.126, 11.352], [5.666, 6.157, 20.01], [7.012, 6.582, 7.623], [9.222, 6.623, 13.372], [3.934, 6.487, 6.245], [3.149, 8.311, 9.669], [9.583, 1.3, 7.572], [5.411, 6.386, 5.55], [4.66, 1.943, 6.525], [0.157, 7.94, 5.303], [6.974, 6.236, 6.022], [1.341, 0.45, 11.943], [3.18, 1.892, 9.794], [8.476, 2.564, 11.403], [1.915, 0.639, 7.761], [9.534, 1.0, 5.968], [1.792, 3.168, 7.89], [2.84, 7.321, 5.386], [8.152, 7.243, 8.583], [7.395, 0.229, 8.187], [2.162, 9.77, 5.5], [4.149, 7.168, 7.686], [7.429, 4.682, 5.704], [3.195, 5.057, 6.47], [1.643, 8.293, 5.883], [5.58, 3.562, 13.826], [5.109, 6.485, 10.026], [9.048, 9.944, 5.701], [7.467, 2.858, 7.617], [5.19, 3.672, 10.217], [5.976, 0.776, 13.989], [5.834, 2.117, 13.131], [4.41, 3.12, 7.614], [1.981, 0.748, 6.115], [4.63, 2.15, 10.464], [0.635, 1.934, 9.895], [5.533, 8.981, 8.931], [3.634, 5.115, 11.776], [7.337, 3.072, 6.009], [9.196, 7.953, 7.555], [1.437, 8.235, 7.48], [0.683, 9.518, 11.537], [5.538, 8.676, 20.027], [0.407, 8.565, 22.02], [2.155, 0.48, 25.269], [0.402, 6.878, 25.693], [1.248, 3.577, 14.992], [2.158, 9.726, 23.685], [9.01, 0.768, 19.844], [5.656, 9.734, 23.681], [9.154, 0.481, 25.267], [5.655, 7.207, 23.882], [9.145, 9.966, 21.567], [5.655, 0.483, 25.266], [5.791, 3.418, 20.028], [4.033, 5.629, 14.536], [5.655, 1.957, 23.876], [7.388, 2.026, 20.354], [7.406, 8.32, 24.165], [7.406, 4.438, 25.638], [5.655, 5.733, 25.27], [0.407, 3.066, 24.167], [3.906, 4.437, 25.642], [2.127, 8.606, 20.138], [1.006, 7.976, 14.486], [9.142, 4.75, 21.562], [8.937, 3.437, 16.56], [1.618, 9.334, 15.747], [3.857, 5.855, 21.758], [1.343, 8.474, 12.579], [0.405, 4.436, 25.638], [9.156, 7.202, 23.872], [0.403, 3.364, 21.978], [7.408, 6.88, 25.692], [7.347, 8.57, 21.982], [7.406, 3.07, 24.164], [2.155, 7.199, 23.879], [0.358, 0.583, 21.738], [3.904, 8.318, 24.169], [7.401, 7.337, 20.305], [7.406, 9.688, 25.64], [0.404, 9.686, 25.636], [7.416, 3.322, 22.035], [2.155, 1.949, 23.878], [5.779, 0.725, 19.862], [3.914, 8.557, 22.015], [3.903, 6.879, 25.697], [5.655, 4.755, 21.567], [9.156, 1.952, 23.878], [8.996, 3.448, 19.997], [3.908, 3.348, 21.972], [2.159, 4.677, 21.51], [3.905, 3.069, 24.167], [3.903, 7.308, 20.297], [0.422, 5.851, 21.63], [2.125, 9.971, 21.611], [2.155, 5.729, 25.271], [5.655, 4.485, 23.683], [3.905, 1.629, 25.693], [3.907, 9.687, 25.642], [2.25, 6.052, 17.655], [7.404, 1.63, 25.691], [9.153, 9.73, 23.682], [3.432, 4.416, 17.45], [5.648, 9.976, 21.594], [9.156, 4.479, 23.681], [0.405, 1.627, 25.696], [9.033, 6.075, 19.869], [0.327, 7.342, 20.22], [3.483, 2.467, 15.11], [9.155, 5.732, 25.264], [0.535, 1.207, 17.757], [0.406, 8.315, 24.164], [2.158, 4.478, 23.686], [0.366, 2.037, 20.032], [6.701, 10.496, 16.719], [1.087, 6.702, 9.642], [7.763, 4.436, 18.045], [9.178, 8.58, 20.121], [10.399, 5.33, 10.622], [1.773, 9.563, 17.846], [7.473, 9.8, 14.453], [6.234, 4.837, 16.752], [7.426, 2.277, 18.267], [6.89, 7.878, 15.727], [10.246, 4.875, 15.621], [2.238, 6.026, 19.798], [1.474, 3.235, 12.011], [7.397, 0.589, 21.842], [9.49, 8.003, 14.25], [8.19, 5.626, 14.074], [9.023, 9.116, 16.794], [3.922, 0.589, 21.734], [8.808, 6.29, 16.838], [0.856, 4.527, 17.482], [7.415, 5.861, 21.812], [2.181, 3.343, 19.939], [6.018, 5.566, 14.842], [3.128, 3.87, 13.498], [0.205, 5.944, 13.383], [8.949, 5.974, 9.238], [2.357, 2.797, 16.754], [8.815, 0.969, 17.11], [3.979, 2.026, 20.053], [5.405, 9.411, 17.806], [3.657, 0.23, 17.778], [8.774, 0.784, 15.041], [7.213, 7.813, 18.27], [4.512, 2.008, 12.097], [3.652, 7.705, 18.098]]}, "structure_after_r2SCAN": {"cell_angstrom": [10.5, 10.5, 31.0], "elements": "O O O O Si O O Si O Si O Si O O O O O Si Si O O Si Si Si O Si O O O Si O O O Si Si O O O Si O Si O O Si O Si O O Si O O O O O Si O O O O O O Si O Si Si O O O Si O O Si O O Hf O O O O O Hf O Hf Hf O O O Hf Hf O Hf Hf O O Hf Hf O O O O O O O O O Hf O O Hf Hf O O O O O O O Hf O O O Hf Hf Hf O Hf Hf O O O Hf O O O Hf O O O Hf O Hf O Hf O Ce O O Ce O Ce Ce Ce O O O Ce O O O O O O O O O O O Ce Ce O O Ce Ce Ce Ce O O O O O", "tags": "111010101100111010101010011111110101000001110000000000011001110011110001112212122212112122222111111122121221212212112121112111222212211221112122111111111111111111111111111111111111", "positions_angstrom": [[0.378, 7.378, 18.189], [7.797, 8.29, 9.769], [9.619, 1.84, 12.108], [5.884, 2.443, 5.575], [0.62, 1.856, 11.503], [0.564, 1.267, 5.49], [7.045, 2.241, 12.224], [8.22, 1.629, 8.375], [1.69, 0.403, 19.87], [7.715, 7.565, 16.85], [4.979, 0.571, 7.34], [3.121, 4.092, 7.758], [1.141, 6.369, 15.703], [0.787, 9.235, 9.936], [9.41, 9.506, 11.606], [8.508, 2.124, 5.335], [6.994, 8.858, 12.344], [9.2, 8.319, 5.952], [1.585, 8.104, 9.096], [8.0, 7.351, 5.346], [5.57, 0.999, 9.872], [5.835, 0.018, 8.593], [8.169, 8.494, 11.328], [1.862, 1.843, 8.852], [3.276, 1.653, 5.706], [4.498, 7.726, 9.134], [8.302, 2.011, 9.907], [3.211, 4.923, 9.134], [8.706, 6.975, 11.751], [4.284, 5.066, 10.358], [8.746, 4.146, 11.359], [5.237, 5.881, 19.976], [7.012, 6.582, 7.623], [8.929, 6.55, 13.303], [3.934, 6.487, 6.245], [3.094, 8.29, 9.676], [9.583, 1.3, 7.572], [5.411, 6.386, 5.55], [4.66, 1.943, 6.525], [0.157, 7.94, 5.303], [6.974, 6.236, 6.022], [1.215, 0.416, 11.943], [3.156, 1.906, 9.805], [8.369, 2.58, 11.408], [1.915, 0.639, 7.761], [9.534, 1.0, 5.968], [1.792, 3.168, 7.89], [2.84, 7.321, 5.386], [8.152, 7.243, 8.583], [7.395, 0.229, 8.187], [2.162, 9.77, 5.5], [4.149, 7.168, 7.686], [7.429, 4.682, 5.704], [3.195, 5.057, 6.47], [1.643, 8.293, 5.883], [5.411, 3.459, 13.903], [5.062, 6.497, 10.062], [9.048, 9.944, 5.701], [7.467, 2.858, 7.617], [5.182, 3.686, 10.232], [5.779, 0.704, 13.948], [5.715, 2.069, 13.126], [4.41, 3.12, 7.614], [1.981, 0.748, 6.115], [4.615, 2.164, 10.441], [0.594, 1.872, 9.854], [5.476, 8.999, 8.951], [3.571, 5.061, 11.787], [7.337, 3.072, 6.009], [9.196, 7.953, 7.555], [1.437, 8.235, 7.48], [0.551, 9.486, 11.524], [5.119, 8.397, 19.982], [-0.025, 8.273, 21.97], [1.718, 0.178, 25.222], [-0.034, 6.577, 25.646], [0.98, 3.484, 14.88], [1.721, 9.425, 23.638], [8.585, 0.495, 19.819], [5.219, 9.432, 23.634], [8.717, 0.18, 25.22], [5.218, 6.906, 23.835], [8.713, 9.687, 21.528], [5.218, 0.182, 25.218], [5.355, 3.126, 19.997], [3.759, 5.511, 14.554], [5.218, 1.656, 23.828], [6.962, 1.754, 20.311], [6.969, 8.019, 24.118], [6.969, 4.137, 25.591], [5.218, 5.432, 25.223], [-0.03, 2.765, 24.12], [3.469, 4.136, 25.594], [1.701, 8.338, 20.108], [0.699, 7.878, 14.459], [8.718, 4.469, 21.53], [8.623, 3.211, 16.5], [1.24, 9.225, 15.748], [3.419, 5.57, 21.708], [1.137, 8.407, 12.579], [-0.032, 4.135, 25.591], [8.719, 6.9, 23.825], [-0.02, 3.075, 21.925], [6.971, 6.579, 25.645], [6.911, 8.285, 21.936], [6.969, 2.769, 24.117], [1.718, 6.898, 23.832], [-0.072, 0.297, 21.7], [3.467, 8.017, 24.122], [6.968, 7.059, 20.269], [6.969, 9.387, 25.593], [-0.033, 9.384, 25.588], [6.992, 3.035, 21.986], [1.718, 1.648, 23.83], [5.372, 0.434, 19.799], [3.491, 8.268, 21.966], [3.466, 6.578, 25.65], [5.218, 4.467, 21.522], [8.719, 1.651, 23.83], [8.579, 3.174, 19.962], [3.468, 3.054, 21.912], [1.737, 4.387, 21.453], [3.468, 2.768, 24.12], [3.479, 7.034, 20.26], [-0.003, 5.561, 21.572], [1.697, 9.692, 21.579], [1.718, 5.428, 25.223], [5.218, 4.184, 23.636], [3.468, 1.328, 25.646], [3.47, 9.386, 25.595], [1.838, 5.86, 17.594], [6.967, 1.329, 25.643], [8.716, 9.428, 23.635], [3.016, 4.241, 17.372], [5.227, 9.693, 21.558], [8.719, 4.178, 23.634], [-0.032, 1.326, 25.649], [8.599, 5.788, 19.81], [-0.098, 7.067, 20.185], [3.186, 2.296, 15.075], [8.718, 5.431, 25.217], [0.137, 0.976, 17.746], [-0.031, 8.014, 24.117], [1.72, 4.177, 23.638], [-0.062, 1.766, 20.004], [6.302, 10.264, 16.674], [1.05, 6.662, 9.628], [7.472, 4.226, 18.016], [8.747, 8.299, 20.085], [10.32, 5.358, 10.683], [1.348, 9.373, 17.878], [7.146, 9.619, 14.419], [5.92, 4.704, 16.813], [7.048, 2.052, 18.225], [6.524, 7.661, 15.66], [9.891, 4.702, 15.495], [1.809, 5.765, 19.74], [1.356, 3.216, 11.94], [6.962, 0.315, 21.805], [9.18, 7.908, 14.212], [7.885, 5.546, 13.968], [8.614, 8.91, 16.767], [3.501, 0.304, 21.679], [8.44, 6.096, 16.748], [0.438, 4.372, 17.393], [6.99, 5.576, 21.758], [1.767, 3.067, 19.861], [5.747, 5.456, 14.879], [2.939, 3.761, 13.47], [-0.085, 5.878, 13.306], [8.933, 5.988, 9.262], [1.965, 2.605, 16.651], [8.42, 0.787, 17.076], [3.551, 1.727, 19.996], [5.006, 9.207, 17.816], [3.266, 0.03, 17.782], [8.479, 0.568, 15.016], [6.803, 7.551, 18.218], [4.429, 2.0, 12.065], [3.24, 7.516, 18.061]]}, "run_times": ["melt and quench of 2 cells with the learned potential PET-MAD, 64 runs (180 atoms): 2,544 to 5,465 s each on 4 vCPUs (AMD EPYC, Intel Xeon).", "r²SCAN relaxation, 127 runs (180 atoms): 558 to 12,392 s each on 16 vCPUs (AMD EPYC, Intel Xeon).", "HSE06 single point, 4 runs (180 atoms): 775 to 987 s each on 16 vCPUs (AMD EPYC, Intel Xeon)."]}